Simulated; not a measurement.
{"formula": "NaFe(SeO3)2", "space_group": "Pnma", "property": "altermagnetism and spin splitting", "method": {"name": "r²SCAN+U (U = 2.5 eV on Fe)", "program": "dft", "known_error": "Its classing of a given order agreed with a second analysis for all 137 antiferromagnets in our tests, and r²SCAN overstated the largest splitting by 40% in the one metal that we set against photoemission (Yang et al., arXiv:2405.12575)."}, "notes": ["These values belong to the calculated collinear order, which may well not be the real one, and another order would have others.", "The remaining notes are on the crystal's structure and ground state.", "In our tests on oxides, the gap in r²SCAN with a U missed measured ones by 0.5 eV on average, and was about as often too wide as too narrow.", "r²SCAN+U can choose the wrong magnetic order, or give one to a crystal that really has none."], "caution": "Some of these results are doubtful; see the notes after them.", "structure": {"cell": {"a": 12.56, "b": 5.383, "c": 7.939}, "sites": [["Na", "4c", 0.1104, 0.25, 0.0129], ["Fe", "4c", 0.3994, 0.25, 0.201], ["Se", "4c", 0.2075, 0.25, 0.4927], ["Se", "4c", 0.4315, 0.25, 0.7883], ["O", "4c", 0.3386, 0.25, 0.4374], ["O", "4c", 0.4795, 0.25, 0.9878], ["O", "8d", -0.0005, 0.0086, 0.8002], ["O", "8d", 0.2111, 0.0022, 0.6268]], "relaxed_in": "r²SCAN+U (U = 2.5 eV on Fe)", "starting_structure": "a calculated one from the Materials Project"}, "values": {"is_altermagnet": true, "largest_spin_moment_within_a_sphere_μB": 4.0, "wave_type": "d", "mean_splitting_in_the_top_1_eV_of_filled_states_eV": 0.013, "mean_splitting_in_the_bottom_1_eV_of_empty_states_eV": 0.0, "largest_splitting_in_those_filled_states_eV": 0.099, "is_clearly_below_other_sorts_of_order": false, "best_other_order_less_best_altermagnet_meV_per_magnetic_atom": 0.5}, "ground_state": {"method": "r²SCAN+U", "program": "dft", "energy_above_hull_meV_per_atom": 0, "magnetic_order": "antiferromagnetic"}, "notes_on_the_results": {"notes": ["In the calculated order, spins are parallel out to 6.01 Å, and opposed in all of the Fe–Fe pairs at 6.09 Å and in all at 6.33 Å. The real crystal's pattern can be another.", "It is an altermagnet, of d-wave type. No translation or inversion takes one spin's atoms to the other's, but a twofold screw rotation does. So the two spins' bands are split, with a sign that changes across two surfaces through Γ. Of the orders that were searched, the best that isn't an altermagnet lies within 0.5 meV per Fe of it, which is too close to rank. That compares the best order of each sort on the structure and k-points of the search's rougher runs, and so leaves out what each gains by relaxing. An order that alternates from cell to cell is no altermagnet. For each of the 7 distinct ways to double the cell, the one that is most like this order was also run, with no atom moved from this order's own relaxed structure. The lowest of those, which alternates across the (111) planes, lies 2 meV per Fe higher. The energy that is given for the best other order counts the lowest of the doubled cells too.", "The splittings leave out spin–orbit coupling, and are between each band and the same band of the other spin at its k-point. A mean splitting is over a mesh of 251 k-points that is skewed to keep off the planes where symmetry allows no splitting. The largest splitting found in the top 1 eV of the filled states is 0.099 eV, between −0.57 and −0.47 eV from the valence top, at a point near k = (0.27, 0.47, 0.14). Bands are paired in order of energy, which understates a splitting where they cross. Here k is in the reciprocal axes of the conventional cell."]}, "run_times": {"this_property": ["r²SCAN+U single point with band energies (40 atoms, 105 k-points, bands at 125 k-points, spin-polarised): 2.3 min on 16 vCPUs (AMD EPYC).", "r²SCAN+U single point, 8 runs (spin-polarised): from 30 s (40 atoms, 48 k-points) to 82 s (80 atoms, 24 k-points) on 16 vCPUs (AMD EPYC), summing to 8.9 min.", "Together these used 3.0 vCPU-hours."]}}